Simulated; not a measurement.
{"formula": "CuIrTaO6", "space_group": "P4_2nm", "property": "relaxed structure and formation energy", "method": {"name": "r²SCAN", "program": "Our DFT code, and our DFT code for spin–orbit coupling, in r²SCAN's locally collinear form", "known_error": "On oxides and halides in our tests, it missed measured formation enthalpies by 0.07 eV per atom and volumes by 1% on average. Its competing phases and elements may have used any of our builds. Put on one zero, their energies agreed within 0.13 meV per atom in nine of ten, but about one magnetic run in fifty ended in another state."}, "notes": ["A learned potential took the relaxation's first steps, and DFT finished it. No distortion of lower symmetry was looked for, except any that an order of spins or orbitals brings, so the crystal may be unstable against one.", "The values with spin–orbit coupling rest on a further run, with no atom moved and the spins started along c. All the others leave it out. In our tests on six compounds, our DFT code and VASP differed by 0.01 eV per atom on average in the coupling's effect on the formation energy.", "The hull is built from a list of measured and predicted phases of these elements, in the same method. Most of those were relaxed by a learned potential and then loosely by DFT, which in a few left the potential's cell as it was.", "In our tests the cohesive energies of 22 transition metals missed by 0.4 eV per atom on average, and a compound carries its elements' errors in proportion.", "A label such as O1 counts that element's sites, in the structure's order.", "The formation energy is relative to fcc Cu, fcc Ir, bcc Ta and O₂ molecules.", "Our list of phases has no other structure of this formula, so none was compared.", "r²SCAN binds monovalent Cu in oxides too weakly against divalent Cu and the metal, by about 0.1 eV for each Cu atom in our test against measurement. So it makes Cu₂O unstable against CuO and Cu, though the real one is stable.", "Its gap is called direct or indirect in the zone of the magnetic cell, which is twice as large as the crystal's primitive cell and folds its bands.", "The magnetic orders were compared without spin–orbit coupling, which is strong on Ir, and can change which is lowest.", "r²SCAN can choose the wrong magnetic order, or give one to a crystal that really has none."], "caution": "Some of these results are doubtful; see the notes after them.", "structure": {"cell": {"a": 4.602, "c": 9.23}, "sites": [["Cu", "2a", 0, 0, 0], ["Ir", "2a", 0, 0, 0.3371], ["Ta", "2a", 0, 0, 0.6656], ["O", "4c", 0.1986, 0.1986, 0.5041], ["O", "4c", 0.1981, 0.1981, 0.1764], ["O", "4c", 0.2064, 0.2064, 0.8279]], "relaxed_in": "r²SCAN", "before_relaxation": {"source": "a calculated one from the Alexandria database", "space_group": "P4_2nm", "cell": {"a": 4.686, "c": 9.246}, "sites": [["Cu", "2a", 0, 0, 0], ["Ir", "2a", 0, 0, 0.3372], ["Ta", "2a", 0, 0, 0.6694], ["O", "4c", 0.1952, 0.1952, 0.5035], ["O", "4c", 0.1992, 0.1992, 0.1786], ["O", "4c", 0.2082, 0.2082, 0.8258]]}}, "values": {"formation_energy_eV_per_atom": -1.635, "energy_above_hull_meV_per_atom": 72, "cohesive_energy_eV_per_atom": 5.64, "band_gap_eV": 0.3, "gap_is_direct": false, "least_direct_gap_eV": 0.39, "density_g_per_cm3": 9.05, "volume_Å3_per_atom": 10.86, "magnetic_order": "antiferromagnetic", "kind_of_order_is_decided_in_this_method": true, "net_moment_μB_per_formula_unit": 0.0, "formation_energy_with_spin_orbit_eV_per_atom": -1.646, "band_gap_with_spin_orbit_eV": 0.27, "dimensions_of_bonding": 3, "is_polar": true, "nearest_neighbours_Å": {"Ir–O": 1.91, "Cu–O": 1.96, "Ta–O": 1.97}, "neighbours": {"Cu": "6 O (2 at 1.96 and 4 at 2.08 Å) [CuO₆ octahedron, angles 77 to 101°]", "Ir": "6 O (2 at 1.91, 2 at 1.97 and 2 at 2.01 Å) [IrO₆ octahedron, angles 80 to 99°]", "Ta": "6 O (4 at 1.97 and 2 at 2.01 Å) [TaO₆ octahedron, angles 82 to 97°]", "O1": "1 Cu at 1.96 Å, 1 Ta at 1.97 Å and 1 Ir at 2.01 Å", "O2": "1 Ir at 1.97 Å, 1 Ta at 1.97 Å and 1 Cu at 2.08 Å", "O3": "1 Ir at 1.91 Å, 1 Ta at 2.01 Å and 1 Cu at 2.08 Å"}, "shortest_distances_of_other_pairs_Å": {"Ir–Ta": 3.03, "Cu–Ta": 3.09, "Cu–Ir": 3.11}, "lowest_mixture_of_other_formulas": [{"formula": "CuIr2O6", "space_group": "P4_2/mnm", "share_of_atoms": 0.5, "formation_energy_eV_per_atom": -0.84, "structure_is_by_analogy": true}, {"formula": "Ta2O5", "space_group": "C2/c", "share_of_atoms": 0.389, "formation_energy_eV_per_atom": -3.09, "structure_is_by_analogy": true}, {"formula": "CuO", "space_group": "C2/c", "share_of_atoms": 0.111, "formation_energy_eV_per_atom": -0.771, "structure_is_from": "the Materials Project"}], "energy_above_that_mixture_meV_per_atom": 72}, "notes_on_the_results": {"notes": ["Through its 6 O, Cu shares edges with 1 Ir and 1 Ta, and corners with 4 Ir and 4 Ta. Through its 6 O, Ir shares edges with 1 Cu and 1 Ta, and corners with 4 Cu and 4 Ta. Through its 6 O, Ta shares edges with 1 Cu and 1 Ir, and corners with 4 Cu and 4 Ir.", "In its magnetic order, a distortion strains the crystal by up to 0.5% and shifts atoms by up to 0.05 Å, which is averaged out in the structure that is given. Before that averaging, Cu has 6 O at 1.96 to 2.12 Å; Ir has 6 O at 1.89 to 2.01 Å.", "Spin–orbit coupling changes the gap by at most a third, and on average narrows the direct gaps by under a third of the least one, so the bands are taken not to be inverted by it.", "Without a U, the gap in r²SCAN of a compound with moments on an open d shell can be several times too narrow.", "The two runs' gaps are 0.27 eV with the coupling and 0.32 eV without it. The gap with the coupling is given as it stands, so its difference from the ground state's own gap includes the change of PAW data. The spins' common axis was held where it started, and another may be lower in energy.", "With spin–orbit coupling, Ir's spin density can point many ways within each atom, and r²SCAN has no unique form for that. The run with it takes the locally collinear form, which follows the spin's direction at each point. The gap and Ir's spin can depend strongly on that choice, and on the code. The projected form, which is our DFT code's default and takes only the spin along one axis, tends to give narrower gaps, and the multicollinear form wider ones. None is known to be the most accurate. We haven't tested this form's energies or densities of states against another code."]}, "run_times": {"relaxation_and_ground_state": ["The learned potential PET-MAD, first guess at the structure, which DFT may not use (18 atoms): 18 s on 4 vCPUs (Intel Xeon).", "Our DFT code, r²SCAN single point, 7 runs (18 atoms): from 8 s (150 k-points, light settings) to 23 s (144 k-points, spin-polarised, light settings) on 4 vCPUs, summing to 1.9 min.", "Our DFT code, r²SCAN single point, 14 runs (spin-polarised): from 7 s (18 atoms, 150 k-points, light settings) to 2.0 min (36 atoms, 256 k-points) on 16 vCPUs, summing to 6.6 min.", "Our DFT code, r²SCAN relaxation, 4 runs (spin-polarised): from 14 s (18 atoms, 192 k-points, 7 steps) to 67 s (36 atoms, 60 k-points, 8 steps) on 16 vCPUs, summing to 2.0 min.", "Our DFT code, r²SCAN single point with band energies, 3 runs (36 atoms, 256 k-points, spin-polarised): from 93 s (bands at 20 k-points) to 4.5 min (bands at 21 k-points) on 16 vCPUs, summing to 9.2 min.", "Our DFT code, r²SCAN single point with band energies (36 atoms, 45 k-points, bands at 14 k-points, spin-polarised): 62 s on 16 vCPUs (Intel Xeon).", "Our DFT code, r²SCAN+SOC single point with band energies (36 atoms, 45 k-points, bands at 14 k-points, with a search for the band edges over many further k-points): 18 min on 16 vCPUs (Intel Xeon).", "Together these used 10 vCPU-hours."]}}